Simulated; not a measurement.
{"formula": "Au3In2Bi2", "space_group": "C2/m", "property": "optical response and colour of a metal", "method": {"name": "r²SCAN+rVV10", "program": "dft", "known_error": "In our tests on 21 metals, its reflectance near 633 nm missed the measured one by 4 percentage points in the median, but by 19 to 28 in copper, TiN and AuAl₂, and in an earlier test by 38 in VN."}, "notes": ["The spectrum is that of independent particles, without local fields or spin–orbit coupling. The free electrons' damping isn't calculated, but taken as 0.1 eV. The transitions between bands are smeared by 0.1 eV, and their lifetimes, which would smooth peaks and dips, are left out.", "A reflectance is a flat surface's at normal incidence, and the colour is that of its mirror reflection in daylight. They and ε are means over polarisations. The film is free-standing and has that mean ε, and the sunlight is AM1.5G. The sphere is far smaller than the wavelength, and a value for a range is a mean over photon energy.", "r²SCAN+rVV10 puts the filled d bands of Au too high, so any transitions from them begin too low, in a true metal by some tenths of an eV.", "The lowest plasmon is taken as the first energy at which ε₁ rises through zero with an ε₂ under 2, or under 5 if that zero is sharp. The strongest peak of energy loss can lie far higher. Over 8 eV ε₁ often grazes zero, so the plasmon can be many eV wide, and another zero could have counted. Its energy hasn't been tested against measurement."], "caution": "The crystal's structure or ground state is in some doubt; see the notes after the results.", "values": {"unscreened_plasma_energy_of_free_electrons_eV": 5.72, "least_unscreened_plasma_energy_over_polarisations_eV": 4.35, "polarisation_of_plasmon_and_onset": "in the direction in which the crystal conducts best", "lowest_plasmon_eV": 10.73, "interband_onset_eV": null, "reflectance_percent": {"450 nm": 69, "550 nm": 73, "633 nm": 75, "650 nm": 75}, "permittivity_at_633_nm": {"ε1": -20, "ε2": 22}, "interband_ε2": {"0.5 eV": 139, "0.75 eV": 92, "1 eV": 65, "1.25 eV": 54, "1.5 eV": 35, "2 eV": 21, "3 eV": 11, "5 eV": 3.8}, "plasmonic_quality_−ε1/ε2_at_633_nm": 0.93, "colour_CIELAB": {"L*": 88, "a*": 0, "b*": 3, "C*": 3}, "sunlight_absorbed_by_an_opaque_piece_percent": 24, "daylight_through_a_10_nm_film_percent": 19, "width_of_hyperbolic_range_eV": 0.0, "absorption_of_a_small_sphere_in_water_um2_per_um3": {"400 to 700 nm": 12, "700 to 1350 nm": 2.4}, "mean_interband_ε2_from_800_to_2500_nm": 72}, "structure": {"cell": {"a": 14.245, "b": 4.186, "c": 5.78, "beta": 91.75}, "sites": [["Au", "2a", 0, 0, 0], ["Au", "4i", 0.254, 0, 0.8385], ["In", "4i", 0.4001, 0, 0.204], ["Bi", "4i", 0.1387, 0, 0.3669]], "relaxed_in": "r²SCAN+rVV10", "starting_structure": "a calculated one from the Alexandria database"}, "ground_state": {"method": "r²SCAN+rVV10", "program": "dft", "energy_above_hull_meV_per_atom": 108, "magnetic_order": "none"}, "notes_on_the_results": {"notes": ["The free electrons' plasma energy is 5.72 eV (6.5 along b, 6.1 at 9° from c and 4.3 nearly perpendicular to the bc plane). The plasmon is given for light polarised in the direction in which the crystal conducts best. With the transitions between bands, the lowest plasmon lies at 10.73 eV, where that polarisation's ε₁ rises through zero and ε₂, with the free electrons' part, is 0.96.", "Up to 8 eV, the mean ε₂ of the transitions between bands has a local peak of 145 at 0.4 eV. For light polarised in the direction in which the crystal conducts best, the ε₂ of the transitions between bands is already over 1 at 0.3 eV, the lowest energy that is looked at, so no onset is given. A clear window, in which it stays under 1 just above the plasmon, is looked for only where the plasmon lies under 5 eV.", "At 633 nm, by axis, ε is −27 + 22i at 27° from c, −21 + 19i along b and −13 + 24i at 29° from a. Depending on the polarisation, the reflectance runs from 68 to 80%, a contrast of 11 points by the unrounded values.", "The absorption of a small sphere of it in water has no strong, clear peak between 0.5 and 5 eV, but rises to 140 μm² per μm³ by 5 eV. The sphere's plasmon needs ε₁ near −3.5 and a small ε₂.", "From 0.37 eV to 0.42 eV, ε₁ is negative for one polarisation and positive for another. But to count as hyperbolic it has to be larger in size than ε₂ in both, and no such range is 0.05 eV wide. Within that stretch it comes nearest at 0.40 eV, where ε is −176 + 193i along b and 3.6 + 178i perpendicular to the bc plane.", "The remaining notes are on the crystal's structure and ground state.", "Started from a learned potential's guess instead, DFT relaxes the crystal into another form, with space group C2/m and 25.19 Å³ per atom, which is 4 meV per atom lower."]}, "run_times": {"this_property": ["r²SCAN+rVV10 single point with independent-particle optics (7 atoms, 360 k-points, 180-point k-mesh for the optics, 107 bands, k·p interpolation between the k-points): 41 s on 16 vCPUs (AMD EPYC)."]}}